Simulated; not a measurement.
{"formula": "Cs2MoO2S2", "space_group": "P2_1/c", "property": "effective masses", "method": {"name": "r²SCAN+rVV10 without spin–orbit coupling or phonons, as the bare bands' conductivity masses, averaged over each edge's carriers at 300 K", "program": "The DFT code and BoltzTraP2 26.3.1"}, "notes": ["A carrier's mass is the harmonic mean over directions.", "The distance to the next band is the least at one k-point, among the states within 0.1 eV of the edge.", "Coordinates of k are in the reciprocal axes of the conventional cell.", "The remaining notes are on the crystal's structure and ground state.", "The gap in r²SCAN+rVV10 is typically 20 to 30% too narrow, by our tests."], "caution": "Some of these results are doubtful; see the notes after them.", "structure": {"cell": {"a": 7.014, "b": 8.845, "c": 14.189, "beta": 116.24}, "sites": [["Cs", "4e", 0.1563, 0.1953, 0.4495], ["Cs", "4e", 0.3418, 0.52, 0.6968], ["Mo", "4e", 0.2222, 0.7189, 0.4131], ["O", "4e", 0.151, 0.5411, 0.4396], ["O", "4e", 0.408, 0.7088, 0.3626], ["S", "4e", 0.0667, 0.1578, 0.6972], ["S", "4e", 0.366, 0.6544, 0.0638]], "relaxed_in": "r²SCAN+rVV10", "starting_structure": "a calculated one from the Materials Cloud three-dimensional crystals database, as copied in the data set Massive Atomic Diversity"}, "values": {"electron_mass_mₑ": 4.0, "electron_masses_by_direction_mₑ": {"at 29° from [101]": 2.5, "along b": 3.1, "at 11° from [10−1]": 38}, "electron_density_of_states_mass_mₑ": 5.7, "effective_density_of_conduction_states_at_300_K_per_cm3": 3.4e+20, "conduction_bottom_at": "zone-boundary point k = (0.5, 0, 0)", "distance_to_the_next_conduction_band_eV": 0.0, "hole_mass_mₑ": 5.3, "hole_masses_by_direction_mₑ": {"at 28° from the normal to the bc plane": 2.7, "along b": 6.7, "at 8° from [10−1]": 21}, "hole_density_of_states_mass_mₑ": 5.9, "effective_density_of_valence_states_at_300_K_per_cm3": 3.6e+20, "valence_top_at": "Γ", "distance_to_the_next_valence_band_eV": 0.0}, "ground_state": {"method": "r²SCAN+rVV10", "program": "dft", "energy_above_hull_meV_per_atom": 7, "magnetic_order": "none"}, "notes_on_the_results": {"notes": ["The remaining notes are on the crystal's structure and ground state.", "The crystal lies 7 meV per atom above another structure of this formula, one from the Materials Project in space group C2/c."], "on_the_method": {"known_error": "We have no test on bands as narrow as its electrons' and holes', whose masses depend strongly on the functional, and whose real carriers often hop as small polarons."}}, "run_times": {"this_property": ["r²SCAN+rVV10 single point with band energies, 6 runs (28 atoms, 18 k-points): from 8 s (bands at 1 k-point) to 80 s (bands at 320 k-points) on 16 vCPUs (AMD EPYC), summing to 5.2 min.", "BoltzTraP2, band interpolation and Boltzmann transport (28 atoms, 14 bands, 424 irreducible k-points): 4 s on 4 vCPUs (Intel Xeon).", "Together these used 83 vCPU-minutes."]}}